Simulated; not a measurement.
{"formula": "AgIrF6", "space_group": "C2/m", "property": "relaxed structure and formation energy", "method": {"name": "r²SCAN", "program": "our DFT code", "known_error": "On oxides and halides in our tests, it missed measured formation enthalpies by 0.07 eV per atom and volumes by 1% on average. Its competing phases and elements may have used any of our builds. Put on one zero, their energies agreed within 0.13 meV per atom in nine of ten, but about one magnetic run in fifty ended in another state."}, "notes": ["The values with spin–orbit coupling rest on a further run, with no atom moved and the spins started along c. All the others leave it out. In our tests on six compounds, our DFT code and VASP differed by 0.01 eV per atom on average in the coupling's effect on the formation energy.", "The hull is built from a list of measured and predicted phases of these elements, in the same method. Most of those were relaxed by a learned potential and then loosely by DFT, which in a few left the potential's cell as it was.", "In our tests the cohesive energies of 22 transition metals missed by 0.4 eV per atom on average, and a compound carries its elements' errors in proportion.", "A label such as F1 counts that element's sites, in the structure's order.", "The formation energy is relative to fcc Ag, fcc Ir and F₂ molecules.", "Its gap is called direct or indirect in the zone of the magnetic cell, which is twice as large as the crystal's primitive cell and folds its bands.", "The magnetic orders were compared without spin–orbit coupling, which is strong on Ir, and can change which is lowest.", "r²SCAN can choose the wrong magnetic order, or give one to a crystal that really has none."], "caution": "Some of these results are doubtful; see the notes after them.", "values": {"formation_energy_eV_per_atom": -1.594, "energy_above_hull_meV_per_atom": 12, "cohesive_energy_eV_per_atom": 3.5, "band_gap_eV": 0.37, "gap_is_direct": false, "least_direct_gap_eV": 0.42, "density_g_per_cm3": 5.72, "volume_Å3_per_atom": 15.03, "magnetic_order": "antiferromagnetic", "kind_of_order_is_decided_in_this_method": true, "net_moment_μB_per_formula_unit": 0.0, "formation_energy_with_spin_orbit_eV_per_atom": -1.62, "band_gap_with_spin_orbit_eV": 0.39, "dimensions_of_bonding": 3, "is_polar": false, "nearest_neighbours_Å": {"Ir–F": 1.87, "Ag–F": 2.32}, "neighbours": {"Ag": "6 F (4 at 2.32 and 2 at 2.55 Å) [AgF₆ octahedron, uneven bonds, angles 77 to 103°]", "Ir": "6 F (2 at 1.87 and 4 at 1.91 Å) [IrF₆ octahedron]", "F1": "1 Ir at 1.87 Å and 1 Ag at 2.55 Å (Ir–F–Ag 117°)", "F2": "1 Ir at 1.91 Å and 1 Ag at 2.32 Å (Ir–F–Ag 147°)"}, "shortest_distances_of_other_pairs_Å": {"Ag–Ir": 3.79}, "lowest_mixture_of_other_formulas": [{"formula": "AgIrF7", "space_group": "Pnma", "share_of_atoms": 0.562, "formation_energy_eV_per_atom": -1.564, "structure_is_from": "the Materials Project"}, {"formula": "AgIrF5", "space_group": "C2/c", "share_of_atoms": 0.438, "formation_energy_eV_per_atom": -1.556, "structure_is_by_analogy": true}], "energy_above_that_mixture_meV_per_atom": -34}, "structure": {"cell": {"a": 8.122, "b": 6.071, "c": 5.397, "beta": 115.39}, "sites": [["Ag", "2a", 0, 0, 0], ["Ir", "2d", 0, 0.5, 0.5], ["F", "4i", 0.2642, 0, 0.4788], ["F", "8j", 0.0803, 0.2794, 0.7806]], "relaxed_in": "r²SCAN", "before_relaxation": {"source": "a calculated one from the Alexandria database", "space_group": "C2/m", "cell": {"a": 7.602, "b": 6.612, "c": 5.234, "beta": 111.8}, "sites": [["Ag", "2a", 0, 0, 0], ["Ir", "2d", 0, 0.5, 0.5], ["F", "4i", 0.2412, 0, 0.477], ["F", "8j", 0.0745, 0.2965, 0.7831]]}}, "notes_on_the_results": {"notes": ["DFT reaches this structure both by itself and after a learned potential has taken the relaxation's first steps. No distortion of lower symmetry was looked for, except any that an order of spins or orbitals brings, so the crystal may be unstable against one.", "Through its 6 F, Ag shares corners with 6 Ir. Through its 6 F, Ir shares corners with 6 Ag.", "The crystal lies 12 meV per atom above another structure of this formula, one from OQMD in space group R-3. That structure has a formation energy of −1.606 eV per atom and 14.3 Å³ per atom, and is listed with 8 atoms in its primitive cell. On its own mesh of k-points, that structure's gap is zero in r²SCAN (a full calculation may find another magnetic order, and a gap that differs by about 1 eV).", "Spin–orbit coupling changes the gap by at most a third, and on average narrows the direct gaps by under a third of the least one, so the bands are taken not to be inverted by it.", "Without a U, the gap in r²SCAN of a compound with moments on an open d shell can be several times too narrow."]}, "run_times": {"relaxation_and_ground_state": ["The learned potential PET-MAD, first guess at the structure, which DFT may not use (8 atoms): 20 s on 4 vCPUs (Intel Xeon).", "Our DFT code, r²SCAN single point, 10 runs (8 atoms): from 8 s (144 k-points, light settings) to 19 s (294 k-points, spin-polarised, light settings) on 4 vCPUs (AMD EPYC), summing to 2.3 min.", "Our DFT code, r²SCAN single point, 10 runs (spin-polarised): from 7 s (16 atoms, 72 k-points, light settings) to 15 s (16 atoms, 147 k-points, light settings) on 16 vCPUs (AMD EPYC), summing to 1.8 min.", "Our DFT code, r²SCAN relaxation, 8 runs (spin-polarised): from 6 s (8 atoms, 80 k-points, 2 steps) to 43 s (16 atoms, 72 k-points, 15 steps) on 16 vCPUs (AMD EPYC), summing to 2.2 min.", "Our DFT code, r²SCAN single point with band energies, 3 runs (16 atoms, spin-polarised): from 10 s (48 k-points, bands at 13 k-points) to 26 s (144 k-points, bands at 168 k-points) on 16 vCPUs (AMD EPYC), summing to 53 s.", "Our DFT code, r²SCAN+SOC single point with band energies, 2 runs (16 atoms, 48 k-points): 18 s (bands at 13 k-points) and 20 s (with a search for the band edges over many further k-points) on 16 vCPUs (AMD EPYC).", "Together these used 99 vCPU-minutes."]}}